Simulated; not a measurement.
{"material": "amorphous Al₀.₅Ga₀.₅O₁.₀₉N₀.₂₇ on Ge", "family": "amorphous insulators on silicon, germanium and other cubic channels", "design": {"channel": "Ge", "host": "Al", "guest": "Ga", "share": 0.5, "nitrogen": 0.2}, "what": "one cell of amorphous Al₀.₅Ga₀.₅O₁.₀₉N₀.₂₇", "formula": "Al27Ga27N14O60", "method": "Quenched from the melt with the learned potential PET-MAD, which also gave the vibrations, and relaxed with its cell in r²SCAN (our DFT code). The gap with vibrations is from one snapshot, so its difference from the gap at rest is noisy. A gap is at Γ. It passes over one filled level for every 20 anions, and up to as many empty ones that are spread over fewer than ten atoms. The optical permittivity is from r²SCAN in VASP.", "check_against_measurements": {"summary": "This method failed its check, against internal photoemission from one group on 12 channels and photoemission from seven groups on silicon. Between channels, a change in the insulator's conduction edge over the channel's valence edge was 0.68 eV off (root mean square), where 0.5 was allowed and predicting no change gives 0.70. A change of insulator was 0.69 eV off for electrons, against 0.64, and 0.87 for holes, against 0.92. Without silica, both were about twice as far off as predicting no change. Against internal photoemission, the conduction edges of insulators other than silica lay 0.5 eV too low on silicon, on average, and 0.5 eV too high on germanium. Barriers for holes were 0.7 eV too high on average, and Al₂O₃'s and HfO₂'s on silicon 0.9 to 2.3 eV too high. Nine of the alloy channels weren't compared, SiGe among them. The channel's gap, which the barrier for electrons subtracts, is unchecked, as are the density, the permittivity and the bonds.", "properties": {}}, "caveats": ["By our own rule, a cell is partly crystallised if its cations' strongest Bragg peak is over half a perfect crystal's. Glassy ones have 0.15 to 0.4 of it, and some lie between.", "The hybrid's gaps of these glasses can miss those of real films by about 2 eV either way. Silica's is 9.9 eV against a measured 8.9 (Afanas'ev and Stesmans, 2000)."], "quench_ps": 13.8, "partly_crystallised": false, "density_g_cm3": 3.745, "optical_permittivity_zz": 3.146, "gap_ev": {"r2scan": 2.775, "hse06": 3.799, "dielectric_dependent_pbe0": 5.153, "dielectric_dependent_pbe0_with_vibrations": 4.728}, "cations": {"Al": {"anions_around": 4.259, "median_bond_angstrom": 1.802}, "Ga": {"anions_around": 4.037, "median_bond_angstrom": 1.882}}, "largest_force_left_ev_angstrom": 0.023, "structure_from_learned_potential": {"lattice_angstrom": [[11.88, 0.0, 0.0], [0.0, 11.88, 0.0], [0.0, 0.0, 11.88]], "sites_fractional": [["O", 0.6052, 0.3026, 0.1992], ["O", 0.3263, 0.7155, 0.2587], ["Al", 0.4965, 0.1174, 0.9498], ["O", 0.7462, 0.6054, 0.2237], ["O", 0.4496, 0.08, 0.8123], ["Ga", 0.3669, 0.0307, 0.1863], ["O", 0.1153, 0.3898, 0.2651], ["O", 0.0814, 0.5717, 0.1078], ["O", 0.9025, 0.4999, 0.5137], ["Al", 0.2873, 0.8099, 0.1506], ["O", 0.5528, 0.5643, 0.1425], ["Al", 0.7015, 0.8897, 0.9432], ["O", 0.7616, 0.1962, 0.0611], ["Al", 0.1397, 0.613, 0.9849], ["O", 0.0701, 0.1473, 0.7825], ["Al", 0.8796, 0.8653, 0.7485], ["O", 0.6082, 0.2645, 0.716], ["Ga", 0.6133, 0.7162, 0.7458], ["Al", 0.8854, 0.8592, 0.1362], ["O", 0.0928, 0.1322, 0.5341], ["Al", 0.5065, 0.8805, 0.0239], ["Al", 0.0687, 0.2172, 0.9211], ["Al", 0.1759, 0.0108, 0.5055], ["Al", 0.8861, 0.3573, 0.5136], ["O", 0.4823, 0.6299, 0.38], ["N", 0.5344, 0.2618, 0.955], ["Al", 0.7743, 0.982, 0.3368], ["O", 0.1834, 0.5075, 0.8928], ["N", 0.7316, 0.4129, 0.0508], ["Ga", 0.1162, 0.9999, 0.7642], ["Al", 0.3148, 0.3468, 0.6027], ["N", 0.4223, 0.1227, 0.2934], ["O", 0.8805, 0.0164, 0.438], ["O", 0.9348, 0.727, 0.4637], ["O", 0.9549, 0.2958, 0.952], ["N", 0.5727, 0.4745, 0.5747], ["O", 0.7983, 0.9496, 0.058], ["O", 0.1073, 0.1188, 0.03], ["Ga", 0.6102, 0.5729, 0.4526], ["Al", 0.8575, 0.3179, 0.0553], ["Ga", 0.0678, 0.2368, 0.6545], ["Ga", 0.0123, 0.2755, 0.2577], ["N", 0.7146, 0.6941, 0.4438], ["Ga", 0.6206, 0.8142, 0.431], ["O", 0.6161, 0.8618, 0.8055], ["Ga", 0.6902, 0.494, 0.6843], ["Al", 0.7694, 0.2586, 0.6861], ["N", 0.389, 0.3955, 0.75], ["O", 0.7909, 0.8772, 0.6297], ["O", 0.3416, 0.4627, 0.2624], ["O", 0.4695, 0.8476, 0.4308], ["O", 0.1576, 0.5319, 0.423], ["O", 0.6233, 0.7862, 0.0295], ["O", 0.4263, 0.8639, 0.8985], ["Al", 0.7128, 0.062, 0.0943], ["Ga", 0.0912, 0.0288, 0.1584], ["O", 0.6943, 0.0708, 0.245], ["O", 0.3333, 0.5012, 0.5743], ["O", 0.3922, 0.8886, 0.6631], ["O", 0.7589, 0.6114, 0.9409], ["Ga", 0.9884, 0.1241, 0.4156], ["N", 0.5554, 0.0172, 0.6262], ["Ga", 0.2492, 0.3882, 0.8274], ["O", 0.2275, 0.9495, 0.1795], ["Ga", 0.8229, 0.7164, 0.5851], ["Al", 0.0183, 0.497, 0.2094], ["Ga", 0.4403, 0.9658, 0.5332], ["N", 0.5973, 0.0081, 0.0], ["Ga", 0.6635, 0.4622, 0.2058], ["Ga", 0.4302, 0.5763, 0.2354], ["N", 0.0303, 0.7053, 0.9078], ["Al", 0.2228, 0.589, 0.5426], ["O", 0.6726, 0.9558, 0.4401], ["O", 0.8152, 0.8222, 0.8745], ["O", 0.3176, 0.0446, 0.4773], ["O", 0.0922, 0.608, 0.6056], ["N", 0.1976, 0.9502, 0.8941], ["N", 0.2263, 0.7241, 0.7657], ["O", 0.5406, 0.2391, 0.4313], ["Ga", 0.2663, 0.8066, 0.6449], ["O", 0.9439, 0.2758, 0.4044], ["Al", 0.6387, 0.2902, 0.0555], ["Al", 0.488, 0.9374, 0.769], ["Al", 0.8344, 0.6805, 0.3243], ["Ga", 0.7109, 0.0077, 0.5989], ["O", 0.9831, 0.9419, 0.8183], ["N", 0.8522, 0.8491, 0.2868], ["O", 0.784, 0.1119, 0.6791], ["Al", 0.4503, 0.5221, 0.6716], ["Ga", 0.0587, 0.8662, 0.9415], ["O", 0.6507, 0.4473, 0.3642], ["Al", 0.3833, 0.1917, 0.4346], ["O", 0.9495, 0.7523, 0.6874], ["O", 0.9273, 0.2883, 0.6387], ["Al", 0.3782, 0.7336, 0.3968], ["O", 0.7796, 0.3931, 0.7698], ["O", 0.0212, 0.901, 0.0917], ["O", 0.5914, 0.4885, 0.8216], ["Al", 0.2342, 0.4214, 0.3489], ["Ga", 0.6984, 0.66, 0.0853], ["O", 0.1682, 0.9367, 0.6329], ["Al", 0.8774, 0.7001, 0.9379], ["O", 0.7455, 0.3148, 0.5418], ["N", 0.7383, 0.6422, 0.695], ["Ga", 0.5657, 0.1812, 0.2849], ["O", 0.3746, 0.0899, 0.0373], ["O", 0.4779, 0.6638, 0.7035], ["Ga", 0.7244, 0.466, 0.9037], ["O", 0.2164, 0.2521, 0.9068], ["Ga", 0.5066, 0.1574, 0.6785], ["Ga", 0.9636, 0.8725, 0.405], ["Ga", 0.0749, 0.6819, 0.7468], ["O", 0.2869, 0.3137, 0.4434], ["Al", 0.0119, 0.583, 0.4643], ["O", 0.9581, 0.587, 0.3136], ["O", 0.9251, 0.3749, 0.1754], ["Ga", 0.2826, 0.8092, 0.8852], ["Al", 0.6176, 0.3545, 0.4809], ["O", 0.8549, 0.7295, 0.0809], ["O", 0.3931, 0.2168, 0.5911], ["O", 0.1826, 0.3373, 0.6749], ["Ga", 0.5177, 0.3467, 0.8279], ["O", 0.1017, 0.9305, 0.4086], ["N", 0.0273, 0.122, 0.2621], ["O", 0.4209, 0.8817, 0.141], ["O", 0.2432, 0.7367, 0.0258], ["O", 0.2805, 0.7259, 0.5078], ["Ga", 0.2458, 0.0947, 0.9561]]}, "structure_after_r2scan": {"lattice_angstrom": [[12.05, 0.263, -0.112], [0.263, 11.643, -0.23], [-0.112, -0.23, 11.916]], "sites_fractional": [["O", 0.6013, 0.3032, 0.1987], ["O", 0.3264, 0.7177, 0.261], ["Al", 0.4921, 0.1217, 0.9537], ["O", 0.7431, 0.6116, 0.2165], ["O", 0.4496, 0.0851, 0.8136], ["Ga", 0.3685, 0.0309, 0.1826], ["O", 0.1126, 0.3839, 0.2624], ["O", 0.0884, 0.571, 0.11], ["O", 0.9007, 0.5162, 0.5201], ["Al", 0.295, 0.809, 0.1499], ["O", 0.5346, 0.5549, 0.1519], ["Al", 0.703, 0.8891, 0.944], ["O", 0.7601, 0.1973, 0.0616], ["Al", 0.1451, 0.6147, 0.9901], ["O", 0.0662, 0.1504, 0.7826], ["Al", 0.8799, 0.8552, 0.7476], ["O", 0.6113, 0.2648, 0.7181], ["Ga", 0.6046, 0.7147, 0.7437], ["Al", 0.8926, 0.8603, 0.1367], ["O", 0.0921, 0.135, 0.5303], ["Al", 0.5121, 0.8752, 0.0226], ["Al", 0.0656, 0.224, 0.9226], ["Al", 0.176, 0.0085, 0.5017], ["Al", 0.8828, 0.3692, 0.5186], ["O", 0.4758, 0.621, 0.3876], ["N", 0.53, 0.2675, 0.9566], ["Al", 0.7742, 0.985, 0.3382], ["O", 0.1807, 0.5095, 0.8875], ["N", 0.7247, 0.4186, 0.0522], ["Ga", 0.114, 0.9981, 0.7628], ["Al", 0.3123, 0.3436, 0.6019], ["N", 0.4247, 0.1206, 0.2933], ["O", 0.8807, 0.0223, 0.4376], ["O", 0.9361, 0.7321, 0.4701], ["O", 0.9456, 0.2989, 0.9514], ["N", 0.5638, 0.4741, 0.5737], ["O", 0.7972, 0.9473, 0.0617], ["O", 0.1076, 0.1277, 0.033], ["Ga", 0.6088, 0.5756, 0.4588], ["Al", 0.8517, 0.319, 0.0572], ["Ga", 0.0683, 0.2382, 0.6551], ["Ga", 0.0042, 0.2791, 0.2602], ["N", 0.7161, 0.6902, 0.4404], ["Ga", 0.6249, 0.8176, 0.4326], ["O", 0.6158, 0.8619, 0.8083], ["Ga", 0.6788, 0.4872, 0.686], ["Al", 0.772, 0.2585, 0.6829], ["N", 0.3883, 0.3965, 0.7499], ["O", 0.7957, 0.8695, 0.6282], ["O", 0.3342, 0.4518, 0.2671], ["O", 0.4738, 0.8463, 0.4348], ["O", 0.1543, 0.5344, 0.4176], ["O", 0.6337, 0.7797, 0.0238], ["O", 0.4278, 0.8631, 0.8982], ["Al", 0.7111, 0.0647, 0.0975], ["Ga", 0.0927, 0.0336, 0.1566], ["O", 0.6937, 0.0744, 0.2469], ["O", 0.3275, 0.4977, 0.5734], ["O", 0.3914, 0.8933, 0.6653], ["O", 0.7846, 0.6026, 0.9314], ["Ga", 0.9849, 0.1284, 0.4146], ["N", 0.5577, 0.0105, 0.6307], ["Ga", 0.2514, 0.3847, 0.8257], ["O", 0.2318, 0.9535, 0.1755], ["Ga", 0.8248, 0.694, 0.5853], ["Al", 0.0213, 0.4984, 0.2058], ["Ga", 0.4381, 0.9674, 0.5389], ["N", 0.595, 0.0085, 0.0049], ["Ga", 0.6551, 0.4715, 0.2086], ["Ga", 0.4198, 0.5641, 0.2432], ["N", 0.0421, 0.7087, 0.9096], ["Al", 0.2234, 0.5939, 0.5352], ["O", 0.6762, 0.9595, 0.4397], ["O", 0.8192, 0.8243, 0.8751], ["O", 0.315, 0.0404, 0.473], ["O", 0.0971, 0.6123, 0.6011], ["N", 0.1962, 0.951, 0.8944], ["N", 0.2295, 0.7245, 0.7626], ["O", 0.541, 0.24, 0.4306], ["Ga", 0.2712, 0.8077, 0.6478], ["O", 0.939, 0.2861, 0.4054], ["Al", 0.6348, 0.2959, 0.0567], ["Al", 0.4874, 0.9384, 0.7721], ["Al", 0.8311, 0.6823, 0.3231], ["Ga", 0.7112, 0.0023, 0.6007], ["O", 0.9865, 0.9344, 0.8085], ["N", 0.8538, 0.8474, 0.2856], ["O", 0.7887, 0.1105, 0.6724], ["Al", 0.4421, 0.5225, 0.6694], ["Ga", 0.0627, 0.8705, 0.9396], ["O", 0.6563, 0.4476, 0.366], ["Al", 0.3838, 0.1875, 0.4333], ["O", 0.9363, 0.7193, 0.7067], ["O", 0.9287, 0.2941, 0.6375], ["Al", 0.3801, 0.7365, 0.3989], ["O", 0.7789, 0.3903, 0.7699], ["O", 0.0219, 0.9064, 0.0892], ["O", 0.5921, 0.4924, 0.8271], ["Al", 0.2288, 0.414, 0.3481], ["Ga", 0.7298, 0.6608, 0.0738], ["O", 0.17, 0.9388, 0.63], ["Al", 0.8921, 0.6992, 0.9277], ["O", 0.7461, 0.3242, 0.5447], ["N", 0.7219, 0.6369, 0.6814], ["Ga", 0.5618, 0.1842, 0.2825], ["O", 0.3726, 0.0938, 0.0378], ["O", 0.4684, 0.6654, 0.7094], ["Ga", 0.7269, 0.4623, 0.9034], ["O", 0.2122, 0.2539, 0.9073], ["Ga", 0.51, 0.1586, 0.6825], ["Ga", 0.9629, 0.8729, 0.4073], ["Ga", 0.0834, 0.6755, 0.7497], ["O", 0.281, 0.3079, 0.4444], ["Al", 0.0124, 0.5884, 0.4634], ["O", 0.9553, 0.5867, 0.3131], ["O", 0.9231, 0.382, 0.173], ["Ga", 0.2872, 0.806, 0.8864], ["Al", 0.6173, 0.3555, 0.4773], ["O", 0.8719, 0.7267, 0.0748], ["O", 0.3976, 0.2126, 0.5885], ["O", 0.1849, 0.3326, 0.6764], ["Ga", 0.5178, 0.352, 0.8308], ["O", 0.0998, 0.9263, 0.4058], ["N", 0.0186, 0.1225, 0.2615], ["O", 0.4255, 0.8767, 0.1371], ["O", 0.2505, 0.7333, 0.0251], ["O", 0.2824, 0.7289, 0.5063], ["Ga", 0.2433, 0.097, 0.9579]]}, "run_times": ["r²SCAN and HSE06 on the channel's crystal in our DFT code (8 atoms): 44 s on 16 vCPUs (Intel Xeon).", "melt, quench and vibrations of the glass with PET-MAD, 6 runs (128 atoms): 2,276 to 3,330 s each on 4 vCPUs (AMD EPYC).", "r²SCAN relaxation of the glass in our DFT code, 6 runs (128 atoms): 139 to 602 s each on 16 vCPUs (AMD EPYC, Intel Xeon).", "levels of the glass in our DFT code, once with HSE06 and twice with dielectric-dependent PBE0, 6 runs (128 atoms): 248 to 465 s each on 16 vCPUs (AMD EPYC, Intel Xeon).", "melt and quench of the insulator on the channel with PET-MAD, 10 runs (263 atoms): 758 to 1,492 s each on 16 vCPUs (AMD EPYC, Intel Xeon).", "r²SCAN relaxation of the stack in our DFT code, 10 runs (263 atoms): 304 to 744 s each on 16 vCPUs (AMD EPYC, Intel Xeon)."]}